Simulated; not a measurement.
{"formula": "La3RhSi3", "space_group": "C2/m", "property": "relaxed structure and formation energy", "method": {"name": "r²SCAN", "program": "dft", "known_error": "On alloys and other crystals with few anions or none in our tests, it missed measured formation enthalpies by 0.05 eV per atom and volumes by 1.5% on average. Its competing phases and elements may have used any of our builds. Put on one zero, their energies agreed within 0.13 meV per atom in nine of ten, but about one magnetic run in fifty ended in another state."}, "notes": ["A learned potential took the relaxation's first steps, and DFT finished it. No distortion of lower symmetry was looked for, except any that an order of spins or orbitals brings, so the crystal may be unstable against one.", "The hull is built from a list of measured and predicted phases of these elements, in the same method. Most of those were relaxed by a learned potential and then loosely by DFT, which in a few left the potential's cell as it was.", "In our tests the cohesive energies of 22 transition metals missed by 0.4 eV per atom on average, and a compound carries its elements' errors in proportion.", "The states at the Fermi level are averaged over about 0.1 eV.", "A label such as La1 counts that element's sites, in the structure's order.", "The formation energy is relative to double hcp La, fcc Rh and diamond Si."], "caution": "Some of these results are doubtful; see the notes after them.", "values": {"formation_energy_eV_per_atom": -0.86, "energy_above_hull_meV_per_atom": 55, "cohesive_energy_eV_per_atom": 5.32, "band_gap_eV": 0.0, "states_at_fermi_level_per_eV_per_atom": 0.68, "unenhanced_sommerfeld_coefficient_mJ_per_K2_per_mol_of_atoms": 1.61, "density_g_per_cm3": 6.01, "volume_Å3_per_atom": 23.83, "magnetic_order": "antiferromagnetic", "kind_of_order_is_decided_in_this_method": false, "net_moment_μB_per_formula_unit": 0.0, "dimensions_of_bonding": 3, "is_polar": false, "nearest_neighbours_Å": {"Si–Si": 2.45, "Rh–Si": 2.46, "La–Si": 3.1}, "neighbours": {"La1": "7 Si (5 at 3.15 to 3.19 and 2 at 3.60 Å), 4 Rh (1 at 3.27, 2 at 3.29 and 1 at 3.47 Å) and 4 La (1 at 3.38, 1 at 3.89 and 2 at 3.94 Å)", "La2": "7 Si (2 at 3.12, 4 at 3.20 and 1 at 3.38 Å) and 6 La at 3.78 to 3.92 Å", "La3": "6 Si (1 at 3.10, 4 at 3.16 and 1 at 3.44 Å), 2 Rh at 3.13 Å and 6 La at 3.78 to 3.94 Å", "Rh": "4 Si (2 at 2.46, 1 at 2.47 and 1 at 2.53 Å) and 6 La at 3.13 to 3.47 Å", "Si1": "3 Rh (2 at 2.46 and 1 at 2.47 Å), 2 Si at 3.09 Å and 6 La (4 at 3.10 to 3.19 and 2 at 3.60 Å)", "Si2": "2 Si at 2.45 and 2.47 Å (114° apart) and 7 La at 3.12 to 3.38 Å", "Si3": "1 Si at 2.47 Å, 1 Rh at 2.53 Å (Si–Si–Rh 113°) and 7 La at 3.15 to 3.44 Å"}, "shortest_distances_of_other_pairs_Å": {"Rh–Rh": 3.84}, "lowest_mixture_of_other_formulas": [{"formula": "La4Si3", "space_group": "I-43d", "share_of_atoms": 0.4, "formation_energy_eV_per_atom": -0.762, "structure_is_by_analogy": true}, {"formula": "La2RhSi3", "space_group": "P6/mmm", "share_of_atoms": 0.343, "formation_energy_eV_per_atom": -0.989, "structure_is_from": "the Materials Project"}, {"formula": "LaRhSi", "space_group": "P2_13", "share_of_atoms": 0.257, "formation_energy_eV_per_atom": -1.054, "structure_is_from": "the Materials Project"}], "energy_above_that_mixture_meV_per_atom": 55}, "structure": {"cell": {"a": 11.452, "b": 4.355, "c": 14.138, "beta": 108.87}, "sites": [["La", "4i", 0.0241, 0, 0.3881], ["La", "4i", 0.1111, 0, 0.9219], ["La", "4i", 0.2429, 0, 0.2276], ["Rh", "4i", 0.2621, 0, 0.6145], ["Si", "4i", 0.3168, 0, 0.459], ["Si", "4i", 0.4081, 0, 0.9256], ["Si", "4i", 0.4547, 0, 0.7666]], "relaxed_in": "r²SCAN", "before_relaxation": {"source": "a calculated one from the Alexandria database", "space_group": "C2/m", "cell": {"a": 11.386, "b": 4.341, "c": 14.065, "beta": 108.18}, "sites": [["La", "4i", 0.0255, 0, 0.3877], ["La", "4i", 0.1095, 0, 0.9197], ["La", "4i", 0.2439, 0, 0.2271], ["Rh", "4i", 0.2617, 0, 0.617], ["Si", "4i", 0.3211, 0, 0.4599], ["Si", "4i", 0.4064, 0, 0.9272], ["Si", "4i", 0.4557, 0, 0.7684]]}}, "notes_on_the_results": {"notes": ["Another structure of this formula, one built by analogy in space group C2/m too but with its atoms arranged differently, lies 8 meV per atom below the crystal. That structure has a formation energy of −0.868 eV per atom and 23.7 Å³ per atom, and is listed with 14 atoms in its primitive cell. On its own mesh of k-points, that structure's gap is zero in r²SCAN.", "The magnetic order is undecided, since the lowest states are too close to rank with confidence. DFT often gives a metal weak moments that the real one lacks, so this one's may not be real."]}, "run_times": {"relaxation_and_ground_state": ["The learned potential PET-MAD, first guess at the structure, which DFT may not use (14 atoms): 9 s on 4 vCPUs (Intel Xeon).", "r²SCAN single point (14 atoms, 36 k-points, spin-polarised): 70 s on 4 vCPUs (Intel Xeon).", "r²SCAN single point, 19 runs: from 7 s (14 atoms, 144 k-points, light settings) to 2.8 min (28 atoms, 72 k-points, spin-polarised, light settings) on 16 vCPUs, summing to 21 min.", "r²SCAN relaxation, 2 runs (spin-polarised): 31 s (14 atoms, 144 k-points, 7 steps) and 51 s (28 atoms, 80 k-points, 5 steps) on 16 vCPUs (AMD EPYC).", "r²SCAN single point with band energies (28 atoms, 144 k-points, bands at 130 k-points, spin-polarised): 2.1 min on 16 vCPUs (AMD EPYC).", "Together these used 6.6 vCPU-hours."]}}